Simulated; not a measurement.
{"formula": "K8At5Br3", "space_group": "R-3m", "property": "point defect", "of": {"defect": "Ba on K's site", "site": ["K", "6c", 0, 0, 0.2579]}, "method": {"name": "r²SCAN+rVV10 supercell at one k-point, searched from several starting structures in PBEsol, corrected for its size, and set against HSE06's band edges", "program": "VASP 6.6.1, with our DFT code for the band edges and the permittivity, and pydefect 0.10.1 for the correction", "known_error": "Twenty donors' levels were 0.15 eV from measured ones on average, but the seven deeper than 0.1 eV were 0.4 off and the worst 1.4; formation energies were 0.5 eV off for Schottky and Frenkel pairs, nearly all in halides, and a like calculation of neutral oxygen vacancies was 0.8 eV off."}, "notes": ["Charges from +1 to −1 were calculated, in a supercell of 48 atoms whose images lie 9.8 Å apart. There, at one mean-value k-point, away from Γ, VASP relaxed eleven defect structures with PBEsol, and then, with r²SCAN+rVV10, the best at each charge that the defect held. A relaxation stops, often at its first step in the second functional, once it is predicted to gain under 4 meV more in the first or 8 meV in the second, and that gain is counted. One that runs out of steps may have up to 50 meV left. The size correction (after Kumagai and Oba) uses a static permittivity of 5.1. Of two sites it is on the one that is lowest at a charge of +1, by 0.07 eV in PBEsol. Its other charges were started only there, and on another site its levels may differ.", "The remaining notes are on the crystal's structure and ground state.", "Nearly all the compounds of At from which the hull is built are copies of like elements' compounds, so a missing competing phase is likelier than usual.", "Spin–orbit coupling, left out unless a result names it, is strong in At. In our r²SCAN tests it raised four astatides' formation energies by 0.2 eV per At atom, lowered KAtF₄'s by as much, and narrowed the astatides' gaps by up to 0.9 eV.", "The gap in r²SCAN+rVV10 is typically 20 to 30% too narrow, by our tests.", "With spin–orbit coupling a gap in r²SCAN+rVV10 is usually too narrow, so it needn't be nearer the real one than the gap without."], "caution": "Some of these results are doubtful; see the notes after them.", "values": {"host_band_gap_eV": 4.01, "stable_charges": [1, 0], "transition_levels": [{"charges": "+1/0", "above_valence_band_eV": 3.85, "below_conduction_band_eV": 0.16, "kind": "shallow donor"}], "formation_energy_with_fermi_level_at_valence_band_top_eV": {"+1": -3.37, "0": 0.49}, "formation_energy_with_fermi_level_in_mid_gap_eV": -1.36, "growth_for_these_energies": {"favours_the_defect": "most", "chemical_potentials_from_elements_at_0_K_eV": {"Ba": 0.0, "K": -0.12}, "in_equilibrium_with": ["the phases into which the crystal would decompose, in its place", "elemental Ba", "solid KBr from the Materials Project", "solid KAt (structure by analogy)", "solid BaAtBr (structure by analogy)"]}}, "structure": {"cell": {"a": 9.811, "c": 24.129}, "sites": [["K", "6c", 0, 0, 0.2579], ["K", "18h", 0.1609, 0.8391, 0.5891], ["At", "3a", 0, 0, 0], ["At", "3b", 0, 0, 0.5], ["At", "9d", 0.5, 0, 0.5], ["Br", "9e", 0.5, 0, 0]], "relaxed_in": "r²SCAN+rVV10", "starting_structure": "a guess, made by putting other elements into another crystal's structure, with its cell estimated from like compounds, by learned potentials and a fit to DFT's volumes"}, "ground_state": {"method": "r²SCAN+rVV10", "program": "our DFT code", "energy_above_hull_meV_per_atom": 15, "magnetic_order": "none"}, "notes_on_the_results": {"notes": ["Aligned by the mean electrostatic potential, HSE06's valence-band top lies 0.32 eV below r²SCAN+rVV10's, and its conduction-band bottom 0.11 eV above r²SCAN+rVV10's, whose gap is 3.59 eV with the supercell's settings. These values leave out spin–orbit coupling, which narrows the ground state's gap by 0.81 eV. Unless it is said below, a deep level stays put while those edges move, so its depth changes by that edge's shift.", "The level (+1/0) is shallow: no deeper state of its electron was found by a search that began in PBEsol, and a hydrogen-like model with a calculated band mass of 0.31 free-electron masses binds it by roughly 0.16 eV.", "At a charge of +1, it has 3 Br at 3.29 Å and 3 At at 3.56 to 3.59 Å, where K had 3 Br at 3.37 Å and 3 At at 3.59 Å.", "These energies put the crystal 15 meV per atom above its competing phases of other formulas, which is within the functional's error, so it is taken as level with them, which narrows the chemical potentials' range or fixes them.", "With the Fermi level at the valence-band top, the formation energy is 5.17 eV at a charge of −1. By these runs that charge is never stable, and in a larger cell the defect may not keep it.", "Br₂ is taken as no richer than at 1000 K and 1 bar, and all else is at 0 K. With the Fermi level less than 3.37 eV above the valence-band top its energy is below zero, so it would form until it had pushed the Fermi level back.", "Only the nearest neighbours are listed, so longer bonds may be left out. HSE06 often makes so wide a gap too narrow, by a few tenths of an eV or, in the widest, by over 2 eV, so levels may lie further from one edge or both than is given, and one just inside the true gap may be missed. The edges' error also passes into the formation energies of charged states, and of those with a shallow or localised carrier."]}, "run_times": {"this_property": ["Our DFT code, r²SCAN single point, 2 runs (16 atoms): 23 s (16 k-points) and 52 s (4×4×4 k-mesh) on 4 vCPUs (Intel Xeon).", "Our DFT code, r²SCAN single point with band energies (16 atoms, 16 k-points, bands at 26 k-points): 18 s on 16 vCPUs (Intel Xeon).", "Our DFT code, r²SCAN single point with band energies, 2 runs (16 atoms): 22 s (16 k-points, bands at 3 k-points) and 43 s (3×3×3 k-mesh, bands at 4 k-points) on 4 vCPUs (Intel Xeon).", "Our DFT code, HSE06 single point (16 atoms, 2×2×2 k-mesh): 39 s on 16 vCPUs (AMD EPYC).", "Our DFT code, r²SCAN DFPT Γ-point phonons, permittivity and Born charges with their ground state (16 atoms, 16 k-points, 144-point k-mesh for the field's response in a reduced basis): 12 min on 16 vCPUs (Intel Xeon).", "pydefect, finite-size charge corrections, 12 runs: 2 to 3 s each on 4 vCPUs, summing to 25 s.", "Its runs, timed or not, include those on the perfect crystal, and any on an element, but not those behind its hull of competing phases."]}}